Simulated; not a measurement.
{"formula": "Y3PtSi3", "space_group": "C2/m", "property": "relaxed structure and formation energy", "method": {"name": "r²SCAN", "program": "dft", "known_error": "On alloys and other crystals with few anions or none in our tests, it missed measured formation enthalpies by 0.05 eV per atom and volumes by 1.5% on average. Its competing phases and elements may have used any of our builds. Put on one zero, their energies agreed within 0.13 meV per atom in nine of ten, but about one magnetic run in fifty ended in another state."}, "notes": ["A learned potential took the relaxation's first steps, and DFT finished it. No distortion of lower symmetry was looked for, except any that an order of spins or orbitals brings, so the crystal may be unstable against one.", "The values with spin–orbit coupling rest on a further run, with no atom moved. All the others leave it out.", "The hull is built from a list of measured and predicted phases of these elements, in the same method. Most of those were relaxed by a learned potential and then loosely by DFT, which in a few left the potential's cell as it was.", "In our tests the cohesive energies of 22 transition metals missed by 0.4 eV per atom on average, and a compound carries its elements' errors in proportion.", "The states at the Fermi level are averaged over about 0.1 eV.", "A label such as Y1 counts that element's sites, in the structure's order.", "The formation energy is relative to hcp Y (ferromagnetic in r²SCAN, unlike the real metal; the moments lower that metal by about 40 meV per Y atom), fcc Pt and diamond Si."], "values": {"formation_energy_eV_per_atom": -1.059, "energy_above_hull_meV_per_atom": 9, "cohesive_energy_eV_per_atom": 5.64, "band_gap_eV": 0.0, "states_at_fermi_level_per_eV_per_atom": 0.53, "unenhanced_sommerfeld_coefficient_mJ_per_K2_per_mol_of_atoms": 1.25, "density_g_per_cm3": 6.33, "volume_Å3_per_atom": 20.46, "magnetic_order": "none", "formation_energy_with_spin_orbit_eV_per_atom": -1.055, "band_gap_with_spin_orbit_eV": 0.0, "states_at_fermi_level_with_spin_orbit_per_eV_per_atom": 0.53, "dimensions_of_bonding": 3, "is_polar": false, "nearest_neighbours_Å": {"Pt–Si": 2.47, "Si–Si": 2.48, "Y–Si": 2.95}, "neighbours": {"Y1": "7 Si at 2.97 to 3.27 Å, 4 Pt (1 at 3.00, 2 at 3.09 and 1 at 3.16 Å) and 4 Y (1 at 3.55 and 3 at 3.67 Å)", "Y2": "7 Si at 2.95 to 3.10 Å and 6 Y at 3.49 to 3.71 Å", "Y3": "6 Si at 2.96 to 3.05 Å, 2 Pt at 3.11 Å and 6 Y (1 at 3.50, 1 at 3.55 and 4 at 3.67 Å)", "Pt": "4 Si (2 at 2.47, 1 at 2.54 and 1 at 2.75 Å) and 6 Y at 3.00 to 3.16 Å", "Si1": "3 Pt (2 at 2.47 and 1 at 2.75 Å), 1 Si at 2.57 Å and 6 Y at 3.00 to 3.27 Å", "Si2": "2 Si at 2.48 and 2.51 Å (103° apart) and 7 Y at 2.95 to 3.10 Å", "Si3": "1 Si at 2.48 Å, 1 Pt at 2.54 Å (Si–Si–Pt 109°) and 7 Y at 2.97 to 3.05 Å"}, "shortest_distances_of_other_pairs_Å": {"Pt–Pt": 3.67}, "lowest_mixture_of_other_formulas": [{"formula": "YSi", "space_group": "Cmcm", "share_of_atoms": 0.571, "formation_energy_eV_per_atom": -0.9, "structure_is_from": "the Materials Project"}, {"formula": "YPtSi", "space_group": "Pmmn", "share_of_atoms": 0.429, "formation_energy_eV_per_atom": -1.292, "structure_is_by_analogy": true}], "energy_above_that_mixture_meV_per_atom": 9}, "structure": {"cell": {"a": 10.434, "b": 4.269, "c": 13.742, "beta": 110.61}, "sites": [["Y", "4i", 0.0335, 0, 0.3775], ["Y", "4i", 0.1034, 0, 0.924], ["Y", "4i", 0.2464, 0, 0.2254], ["Pt", "4i", 0.2468, 0, 0.6079], ["Si", "4i", 0.3686, 0, 0.4602], ["Si", "4i", 0.3883, 0, 0.9253], ["Si", "4i", 0.4593, 0, 0.7707]], "relaxed_in": "r²SCAN", "before_relaxation": {"source": "a calculated one from the Alexandria database", "space_group": "C2/m", "cell": {"a": 10.46, "b": 4.274, "c": 13.713, "beta": 110.41}, "sites": [["Y", "4i", 0.0302, 0, 0.3763], ["Y", "4i", 0.1037, 0, 0.9238], ["Y", "4i", 0.2449, 0, 0.2249], ["Pt", "4i", 0.2498, 0, 0.6064], ["Si", "4i", 0.37, 0, 0.4598], ["Si", "4i", 0.3882, 0, 0.9257], ["Si", "4i", 0.4614, 0, 0.7708]]}}, "notes_on_the_results": {"notes": ["Another structure of this formula, one built by analogy with a form of Sc₃PtSi₃, in space group Pnma, lies 6 meV per atom above the crystal.", "No lower state came from starting with parallel or opposed spins. The first, coarse run had moments, which died in the relaxation."]}, "run_times": {"relaxation_and_ground_state": ["The learned potential PET-MAD, first guess at the structure, which DFT may not use (14 atoms): 14 s on 4 vCPUs (AMD EPYC).", "r²SCAN single point, 2 runs (14 atoms): 14 s (128 k-points, light settings) and 24 s (36 k-points, spin-polarised) on 4 vCPUs (AMD EPYC).", "r²SCAN single point, 10 runs: from 5 s (14 atoms, 160 k-points, light settings) to 35 s (28 atoms, 64 k-points, spin-polarised, light settings) on 16 vCPUs (AMD EPYC), summing to 2.9 min.", "r²SCAN relaxation, 2 runs (14 atoms, 144 k-points, spin-polarised, 7 steps): 57 to 59 s each on 16 vCPUs (AMD EPYC).", "r²SCAN single point with band energies (14 atoms, 189 k-points, bands at 236 k-points): 25 s on 16 vCPUs (AMD EPYC).", "r²SCAN single point with density of states (14 atoms, 98 k-points, 784-point k-mesh for the density of states): 12 s on 16 vCPUs (AMD EPYC).", "r²SCAN+SOC single point with density of states (14 atoms, 98 k-points, 784-point k-mesh for the density of states): 68 s on 16 vCPUs (AMD EPYC).", "Together these used 1.8 vCPU-hours."]}}